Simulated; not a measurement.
{"formula": "Zn3Al9S16", "space_group": "R3m", "property": "electric field gradients and quadrupole couplings", "method": {"name": "r²SCAN", "program": "dft", "known_error": "In our tests on 74 crystals, 83 quadrupole couplings of various elements lay typically 10% from the measured ones, and within 25% four times in five, though small ones can be far off."}, "caution": "Some of these results are doubtful; see the notes after them.", "structure": {"cell": {"a": 7.091, "c": 34.642}, "sites": [["Zn", "3a", 0, 0, 0], ["Zn", "3a", 0, 0, 0.125], ["Zn", "3a", 0, 0, 0.5003], ["Al", "3a", 0, 0, 0.3143], ["Al", "3a", 0, 0, 0.6242], ["Al", "3a", 0, 0, 0.8119], ["Al", "9b", 0.1642, 0.8358, 0.895], ["Al", "9b", 0.1651, 0.8349, 0.3961], ["S", "3a", 0, 0, 0.1929], ["S", "3a", 0, 0, 0.4332], ["S", "3a", 0, 0, 0.6902], ["S", "3a", 0, 0, 0.933], ["S", "9b", 0.1541, 0.8459, 0.7688], ["S", "9b", 0.1566, 0.8434, 0.2699], ["S", "9b", 0.1782, 0.8218, 0.0226], ["S", "9b", 0.1788, 0.8212, 0.5219]], "relaxed_in": "r²SCAN", "starting_structure": "a guess, made by putting other elements into another crystal's structure, and relaxing or resizing it with learned potentials"}, "values": {"sites": null}, "ground_state": {"method": "r²SCAN", "program": "dft", "energy_above_hull_meV_per_atom": 31, "magnetic_order": "none"}, "notes_on_the_results": {"notes": ["The gradients are for atoms at rest. Vzz is the tensor's principal value of largest size, in 10²¹ V/m², and η its asymmetry. C_Q is the size of eQVzz/h, for ²⁷Al, which has spin 5/2 and Q = +146.6 mb (Stone, IAEA, INDC(NDS)-0833, 2021). A site's number counts its element's sites in the structure's order. None is given as a value, since a gradient at Al didn't settle.", "At Al1, Vzz = −0.142 along c and η = 0, so ²⁷Al has C_Q = 0.502 MHz and its highest NQR line at 0.151 MHz. A coarser mesh of k-points changes it by 13%.", "The gradient at Al2 didn't settle, since its Vzz of about −0.16 changes by 0.05 on a coarser mesh of k-points.", "At Al3, Vzz = −0.22 along c and η = 0, so ²⁷Al has C_Q = 0.781 MHz and its highest NQR line at 0.234 MHz.", "At Al4, Vzz = −0.46 towards a neighbouring S and η = 0.20, so ²⁷Al has C_Q = 1.65 MHz and its highest NQR line at 0.490 MHz.", "At Al5, Vzz = +0.53 towards a neighbouring S and η = 0.35, so ²⁷Al has C_Q = 1.89 MHz and its highest NQR line at 0.555 MHz.", "By Löwdin's projections, Al3's p orbital along the axis of Vzz holds 0.56 electrons, and the two across it 0.57 each on average; Al4's p orbital along the axis of Vzz holds 0.56 electrons, and the two across it 0.55 each on average; Al5's p orbital along the axis of Vzz holds 0.55 electrons, and the two across it 0.56 each on average. These counts move charge from anions to cations, so they compare only between sites with like neighbours, and to about 0.03 electron. In our tests an imbalance of under 0.2 electron followed the gradient poorly.", "Vzz at other sites: Zn1 +0.01, Zn2 +0.31, Zn3 +0.06, S1 +2.86, S2 +2.78, S3 +5.21, S4 +2.83, S5 +3.08, S6 +5.22, S7 +3.04, S8 +2.80.", "At another element's site that isn't called unsure, a coarser mesh of k-points may change the gradient by up to a quarter, or by 0.04 × 10²¹ V/m² where it is small.", "The remaining notes are on the crystal's structure and ground state.", "The ground state's Fermi level lies about 0.6 eV above a gap of about 2.7 eV, with 1 electron between them for every 28 atoms."]}, "run_times": {"this_property": ["r²SCAN single point with electric field gradients, 2 runs (28 atoms): 13 s (108 k-points) and 21 s (242 k-points) on 16 vCPUs (AMD EPYC).", "r²SCAN single point (28 atoms, 196 k-points): 26 s on 16 vCPUs (AMD EPYC).", "Together these used 16 vCPU-minutes."]}}